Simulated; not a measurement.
{"formula": "MgV2I6", "space_group": "C2/m", "property": "one free layer's structure and bands, and the energy to peel it off the crystal", "method": {"name": "r²SCAN+U+rVV10 (U = 1 eV on V), with HSE06 for the gap that is marked so", "program": "dft", "known_error": "Layers with moments or a Hubbard U are all but untested against measurement, and in our tests of r²SCAN+rVV10 on others its exfoliation energies lay within the wide scatter of measurements for three crystals and 35% under the one measurement for a fourth, the gaps of 11 monolayers were on average a fifth narrower than tunnelling spectra give on a substrate (which itself narrows them), and the ionisation energies of three dichalcogenides were within 0.15 eV of the usual values on a substrate, so that with the narrow gaps their affinities came out 0.4 to 0.6 eV too large, while wide-gap BN's ionisation energy was 1.5 eV too small. Those tests were all without HSE06."}, "notes": ["The gap is called direct or indirect in the zone of the layer's magnetic cell.", "Here k is in the reciprocal vectors of the layer's cell.", "The layer's gap and levels depend on the Hubbard U, and on the program: in our tests on three such layers, two programs' gaps differed by 0.03 to 0.5 eV.", "The layer's other figures leave out spin–orbit coupling.", "The free layer keeps the order of spins that it has within the crystal, and no other was tried.", "The shortest contact between the crystal's layers is I–I.", "The layer was relaxed with about 14 Å of vacuum between its images, keeping its symmetry, and wasn't tested for distortions or unstable vibrations. Its cell is converged to about 0.3% by its stress, with any steps made between relaxations in fixed cells.", "The space group and the ground state are the bulk crystal's, as are the sizes of the errors in the later notes, though their warnings about the method hold for the layer too.", "The remaining notes are on the crystal's structure and ground state.", "In our tests on five chlorides and bromides, the gap in r²SCAN with a U was up to 1.5 eV too narrow.", "r²SCAN+U+rVV10 can choose the wrong magnetic order, or give one to a crystal that really has none."], "caution": "Some of these results are doubtful; see the notes after them.", "structure": {"free_layer": {"layer_group_in_its_standard_setting": "c2/m11", "cell": {"a": 4.116, "b": 21.347, "gamma": 90.0}, "columns": ["element", "x", "y", "height_Å", "moment_within_its_sphere_μB"], "atoms": [["Mg", 0.0, 0.0, 0.0, 0.0], ["Mg", 0.5, 0.5, 0.0, 0.0], ["V", 0.0, 0.3335, -0.001, 2.71], ["V", 0.5, 0.8335, -0.001, -2.71], ["V", 0.0, 0.6665, 0.001, -2.71], ["V", 0.5, 0.1665, 0.001, 2.71], ["I", 0.0, 0.5571, -1.662, 0.01], ["I", 0.5, 0.0571, -1.662, -0.01], ["I", 0.0, 0.8873, -1.639, 0.02], ["I", 0.5, 0.3873, -1.639, -0.02], ["I", 0.0, 0.2222, -1.601, -0.03], ["I", 0.5, 0.7222, -1.601, 0.03], ["I", 0.0, 0.7778, 1.601, 0.03], ["I", 0.5, 0.2778, 1.601, -0.03], ["I", 0.0, 0.1127, 1.639, -0.02], ["I", 0.5, 0.6127, 1.639, 0.02], ["I", 0.0, 0.4429, 1.662, -0.01], ["I", 0.5, 0.9429, 1.662, 0.01]], "relaxed_in": "r²SCAN+U+rVV10 (U = 1 eV on V)"}, "bulk_crystal": {"cell": {"a": 18.047, "b": 4.116, "c": 8.313, "beta": 104.12}, "sites": [["Mg", "2a", 0, 0, 0], ["V", "4i", 0.3335, 0, 0.6668], ["I", "4i", 0.1662, 0, 0.0925], ["I", "4i", 0.1699, 0, 0.5748], ["I", "4i", 0.4974, 0, 0.7512]], "relaxed_in": "r²SCAN+U+rVV10 (U = 1 eV on V)", "starting_structure": "a calculated one from the Alexandria database"}}, "values": {"exfoliation_energy_meV_per_Å2": 12.8, "exfoliation_energy_meV_per_atom": 62, "layer_band_gap_eV": 2.97, "layer_gap_is_direct": null, "layer_least_direct_gap_eV": 2.98, "layer_least_direct_gap_at": "a point near k = (0.22, 0.42)", "layer_band_gap_hse06_eV": 3.92, "layer_band_gap_with_spin_orbit_eV": 2.94, "layer_ionisation_energy_eV": 5.93, "layer_electron_affinity_eV": 2.96, "layer_magnetic_order": "antiferromagnetic", "layer_thickness_between_outermost_nuclei_Å": 3.32, "layer_strain_when_freed_percent": 0.0, "layer_spacing_in_the_crystal_Å": 6.82, "shortest_contact_between_layers_Å": 4.2}, "ground_state": {"method": "r²SCAN+U+rVV10", "program": "dft", "energy_above_hull_meV_per_atom": 0, "magnetic_order": "antiferromagnetic"}, "notes_on_the_results": {"notes": ["The layer's gap comes out indirect, with its valence top at a point 0.5 of the way from Γ to S and its conduction bottom at a point near k = (0.2, 0.45), but by under 0.1 eV, too little for the method to settle.", "In HSE06, by the DFT code, at the same positions and without spin–orbit coupling, the layer's gap is 3.92 eV. The crystal's gap in HSE06 is 3.73 eV.", "In the DFT code's r²SCAN+U+rVV10, the layer's gap is 2.94 eV with spin–orbit coupling and 2.97 eV without. The run with the coupling was started with the spins along the layer's normal.", "The cell given is the layer's magnetic one, with 2 times the area of its chemical cell."]}, "run_times": {"this_property": ["r²SCAN+U+rVV10 single point, 9 runs (18 atoms, spin-polarised): from 9 s to 46 s (both of those: 48 k-points) on 16 vCPUs, summing to 4.0 min.", "r²SCAN+U+rVV10 relaxation in a fixed cell, 3 runs (18 atoms, 12 k-points, spin-polarised, cell with vacuum, 4 steps): 46 to 51 s each on 16 vCPUs (Intel Xeon), summing to 2.5 min.", "r²SCAN+U+rVV10 single point with band energies, 7 runs (18 atoms, spin-polarised): from 54 s (12 k-points, bands at 34 k-points, cell with vacuum) to 1.9 min (12 k-points, bands at 51 k-points, cell with vacuum) on 16 vCPUs, summing to 9.8 min.", "HSE06 single point with band energies, 2 runs (18 atoms, spin-polarised): 1.7 min (15 k-points, bands at 3 k-points) and 2.5 min (4 k-points, bands at 5 k-points, cell with vacuum) on 32 vCPUs (Intel Xeon).", "r²SCAN+U+rVV10+SOC single point with band energies (18 atoms, 6 k-points, bands at 16 k-points): 1.9 min on 16 vCPUs (Intel Xeon).", "Together these used 7.1 vCPU-hours."]}}